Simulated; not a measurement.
{"material": "amorphous SiO₂/largely crystalline HfO₂ with an oxide layer of 75% Sn and 25% Sr", "family": "dipole layers between amorphous silica and largely crystalline hafnia", "design": {"dopant": "Sr", "codopant": "Sn", "share": 75}, "added_cations_1e14_per_cm2": {"Sn": 5.44, "Sr": 1.81}, "method": "Learned potentials made this structure. NEP89 quenched the two films, and PET-MAD relaxed them, and then, with every mass set to 25 u, melted the middle of the stack at 5000 K, held it at 3200 K for 4.5 ps, cooled it to 1400 K in 9 ps and then to 100 K, and relaxed it. r²SCAN at 500 eV (PAW, Γ point, dipole correction) then relaxed it for up to 12 steps, towards 0.12 eV/Å. Atoms tagged 0 stayed where the potentials put them, and those tagged 2 moved as one body. The undoped stacks' and crystalline oxides' values were calculated beforehand in the DFT code, with the same PAW files. A threshold shift is the vacuum step of a blank, which is the same stack with a layer of HfO₂, less this stack's.", "check_against_measurements": "This method missed its check: for six elements, differences between mean shifts were 0.32 V off, where 0.25 was allowed and predicting no change gives 0.44. That supports a large change's direction, and not its size. The other quantities are unchecked. No measured shift was compared for Sn. Measured with Sr alone, in other stacks: the most negative of five caps of unknown dose (Kirsch et al., Applied Physics Letters, 2008), whose shifts were 0.25 to 0.6 V in size (Sivasubramani et al., VLSI Symposium 2007).", "limits": "There is no silicon channel, gate metal or fixed charge, and the layer was put at the interface by hand. The potentials have no explicit long-range electrostatics. PET-MAD's energies favour large dipoles more than r²SCAN's do, so it probably exaggerates differences between layers. The slab's free faces can set its gap. The melt's height is fixed by an assumed volume for each oxide, which the added thickness mostly repeats.", "note": "This is one small glass. Its step scatters from glass to glass by 0.6 to 1.2 V, depending on the layer, so only the mean of many is a prediction. A state's shares are as the DFT code divides it among the atoms, and another division would give other shares.", "zero_of_the_shifts": "The blank only adds HfO₂ to HfO₂, which should shift nothing, yet its vacuum step lies 0.26 ± 0.05 V from that of the stack with no layer, for an unknown cause. So the zero of these shifts is unsure by about that much, and those from the blank were mostly more negative than the measured ones.", "threshold_shift_of_all_cells_V": {"mean": -0.288, "standard_error": 0.073, "cells": 123, "mean_from_the_stack_with_no_layer": -0.022}, "r2SCAN": {"vacuum_step_hafnia_less_silica_eV": -1.976, "slab_gap_eV": 2.779, "highest_filled_state_shares": {"O": 0.94, "Si": 0.03, "Hf": 0.0, "Sn": 0.0, "Sr": 0.02}, "lowest_empty_state_shares": {"O": 0.6, "Si": 0.04, "Hf": 0.03, "Sn": 0.32, "Sr": 0.01}, "threshold_shift_V": 0.295, "largest_force_left_eV_per_angstrom": 0.22, "dopants": {"Sn": {"effective_coordination_number": 4.67, "oxygen_bond_angstrom": 2.011, "share_of_its_oxygens_on_Si": 0.43, "share_of_its_oxygens_on_Hf": 0.48}, "Sr": {"effective_coordination_number": 5.43, "oxygen_bond_angstrom": 2.549, "share_of_its_oxygens_on_Si": 0.15, "share_of_its_oxygens_on_Hf": 0.85}}, "Si_O_Si_bridges": 41, "oxygens_on_one_Si": 14, "O_O_bonds": 0}, "structure_from_the_learned_potentials": {"cell_angstrom": [10.5, 10.5, 30.0], "elements": "O O Si O O Si O Si Si O O O Si O O O O O O O O O O Si O O O O O Si Si O Si Si O O O O Si O O O O Si Si O Si Si Si O O Si Si O Si O O O Si O O O Si O Si O O Si O O O Si O O Hf O O O Hf O Hf O O O O O O Hf O O Hf O O O O O Hf O Hf O Hf O Hf O Hf Hf O Hf Hf Hf O Hf O O Hf O O Hf O Hf O Hf O O O O O O O O Hf Hf O Hf O O O O Hf O Hf O O O O O O O O O Sn O Sn Sn Sr Sr O Sn O Sn O O O O O Sn", "tags": "1011100100000111101111000110011001011110001000101000001011010010000110101212212112111221121111211222112222122221212121221122122111121112222112121111111111111111111111", "positions_angstrom": [[7.028, 6.564, 11.349], [4.267, 9.809, 9.072], [2.245, 2.227, 11.567], [8.388, 4.143, 11.514], [3.309, 10.051, 12.653], [1.011, 0.326, 7.025], [6.202, 9.382, 7.152], [7.36, 0.13, 12.385], [4.406, 6.244, 7.494], [1.91, 1.123, 5.924], [3.037, 5.492, 7.884], [6.726, 3.792, 5.464], [10.164, 8.204, 6.912], [1.071, 6.279, 10.342], [5.852, 3.636, 17.099], [0.661, 9.67, 13.119], [1.95, 3.844, 11.932], [7.624, 4.59, 7.882], [2.025, 9.28, 10.674], [5.796, 0.272, 12.795], [3.772, 9.226, 17.819], [2.723, 1.318, 10.263], [8.337, 10.475, 8.142], [10.288, 6.881, 9.454], [7.386, 8.302, 9.191], [1.893, 3.955, 9.591], [7.543, 9.256, 11.539], [5.408, 3.419, 7.746], [9.9, 5.67, 8.448], [1.982, 9.178, 12.314], [4.287, 0.729, 13.076], [10.489, 1.35, 7.73], [3.357, 1.663, 6.45], [2.062, 5.063, 10.778], [8.288, 2.269, 6.811], [3.553, 3.924, 14.596], [4.234, 6.464, 13.992], [4.184, 1.153, 17.111], [7.768, 7.868, 10.715], [9.252, 4.658, 5.96], [2.946, 2.609, 7.731], [0.332, 9.541, 6.299], [4.186, 0.92, 14.686], [2.288, 4.052, 8.06], [7.985, 3.82, 6.492], [8.599, 2.178, 9.446], [7.803, 2.863, 10.695], [4.647, 9.438, 7.531], [2.753, 10.307, 9.62], [0.233, 6.815, 6.277], [1.908, 10.267, 8.249], [6.268, 4.406, 8.735], [8.918, 1.454, 8.049], [4.84, 5.424, 6.128], [7.006, 2.473, 17.136], [10.433, 8.205, 8.526], [3.538, 5.572, 11.207], [6.436, 3.534, 10.068], [7.622, 9.087, 7.806], [9.307, 7.356, 10.637], [4.16, 0.255, 6.678], [5.475, 5.844, 8.702], [7.442, 5.274, 12.357], [4.175, 7.852, 7.284], [10.364, 5.351, 6.916], [8.543, 8.26, 6.753], [1.026, 4.237, 7.058], [2.895, 7.294, 14.317], [2.196, 7.68, 12.885], [4.233, 2.712, 5.534], [7.649, 1.551, 11.639], [5.255, 3.833, 6.149], [0.314, 4.514, 20.64], [6.719, 0.753, 24.476], [6.664, 2.524, 20.424], [6.722, 4.252, 24.485], [1.468, 0.751, 24.476], [2.98, 0.296, 19.985], [2.763, 9.493, 24.107], [0.369, 9.463, 18.867], [7.091, 5.978, 20.348], [9.489, 2.5, 22.716], [8.434, 3.337, 17.111], [5.735, 4.374, 20.829], [3.588, 6.295, 17.778], [9.16, 7.752, 24.528], [6.767, 5.999, 22.524], [9.736, 4.389, 18.879], [0.007, 2.45, 18.655], [6.764, 9.502, 22.518], [9.5, 7.857, 18.76], [2.96, 3.811, 17.352], [0.7, 6.274, 18.57], [5.643, 7.652, 20.856], [6.768, 2.509, 22.522], [0.194, 4.441, 16.875], [1.666, 6.106, 20.435], [1.516, 5.997, 22.524], [2.766, 2.496, 24.11], [6.72, 7.754, 24.477], [7.127, 9.553, 20.475], [8.111, 3.972, 20.064], [8.015, 9.499, 24.102], [4.236, 9.495, 22.716], [0.102, 0.75, 23.002], [8.016, 2.498, 24.106], [5.648, 0.679, 20.888], [8.016, 5.999, 24.109], [2.764, 5.994, 24.111], [0.101, 7.749, 23.003], [3.909, 7.746, 24.534], [4.615, 0.563, 18.979], [3.914, 4.245, 24.536], [8.212, 0.847, 20.622], [5.35, 7.747, 23.006], [0.35, 7.732, 20.868], [4.238, 5.997, 22.723], [4.513, 9.81, 16.051], [1.467, 7.746, 24.479], [0.104, 4.25, 23.006], [5.844, 6.108, 18.77], [1.602, 9.441, 20.438], [9.16, 0.747, 24.527], [9.487, 9.501, 22.711], [5.818, 9.4, 18.995], [3.908, 0.741, 24.529], [1.518, 2.506, 22.523], [2.899, 7.802, 20.2], [6.313, 8.999, 16.045], [0.414, 0.633, 20.851], [4.515, 7.738, 19.005], [5.355, 4.249, 23.01], [8.944, 8.106, 16.813], [4.556, 4.461, 18.584], [3.083, 4.836, 19.978], [4.24, 2.499, 22.723], [1.514, 9.497, 22.52], [9.164, 4.248, 24.53], [5.35, 0.747, 23.004], [8.2, 7.783, 20.41], [9.67, 0.67, 19.215], [1.471, 4.249, 24.484], [4.642, 2.579, 19.441], [9.488, 5.999, 22.72], [6.068, 4.42, 12.671], [6.908, 1.684, 18.575], [8.314, 9.646, 18.707], [3.334, 8.641, 15.089], [3.679, 2.108, 12.434], [8.43, 0.04, 13.61], [10.265, 0.872, 13.477], [0.863, 1.568, 12.012], [1.903, 5.558, 16.931], [4.193, 4.794, 12.946], [7.82, 5.975, 15.934], [2.106, 2.579, 20.205], [8.106, 5.766, 13.701], [3.322, 2.455, 15.832], [8.544, 6.02, 18.653], [7.98, 9.928, 16.595], [9.679, 2.404, 14.498], [6.973, 1.199, 16.115], [1.803, 6.468, 15.22], [9.554, 0.638, 17.021], [1.513, 1.691, 15.778], [10.262, 2.465, 16.38]]}, "structure_after_r2SCAN": {"cell_angstrom": [10.5, 10.5, 30.0], "elements": "O O Si O O Si O Si Si O O O Si O O O O O O O O O O Si O O O O O Si Si O Si Si O O O O Si O O O O Si Si O Si Si Si O O Si Si O Si O O O Si O O O Si O Si O O Si O O O Si O O Hf O O O Hf O Hf O O O O O O Hf O O Hf O O O O O Hf O Hf O Hf O Hf O Hf Hf O Hf Hf Hf O Hf O O Hf O O Hf O Hf O Hf O O O O O O O O Hf Hf O Hf O O O O Hf O Hf O O O O O O O O O Sn O Sn Sn Sr Sr O Sn O Sn O O O O O Sn", "tags": "1011100100000111101111000110011001011110001000101000001011010010000110101212212112111221121111211222112222122221212121221122122111121112222112121111111111111111111111", "positions_angstrom": [[7.005, 6.506, 11.302], [4.267, 9.809, 9.072], [2.148, 2.305, 11.44], [8.388, 4.114, 11.52], [3.035, 10.501, 12.785], [1.011, 0.326, 7.025], [6.202, 9.382, 7.152], [7.259, 0.108, 12.32], [4.406, 6.244, 7.494], [1.91, 1.123, 5.924], [3.037, 5.492, 7.884], [6.726, 3.792, 5.464], [10.164, 8.204, 6.912], [1.055, 6.282, 10.348], [6.217, 3.711, 16.894], [0.541, 9.62, 12.973], [1.618, 3.833, 11.916], [7.624, 4.59, 7.882], [2.125, 9.353, 10.688], [5.656, 0.3, 12.547], [4.319, 9.329, 17.532], [2.825, 1.372, 10.232], [8.337, 10.475, 8.142], [10.288, 6.881, 9.454], [7.386, 8.302, 9.191], [1.967, 3.94, 9.616], [7.484, 9.2, 11.556], [5.408, 3.419, 7.746], [9.9, 5.67, 8.448], [1.999, 9.341, 12.308], [4.253, 0.995, 12.987], [10.489, 1.35, 7.73], [3.357, 1.663, 6.45], [1.959, 5.034, 10.842], [8.288, 2.269, 6.811], [3.488, 4.242, 14.767], [4.523, 6.607, 13.919], [4.561, 1.294, 17.012], [7.743, 7.828, 10.703], [9.252, 4.658, 5.96], [2.946, 2.609, 7.731], [0.332, 9.541, 6.299], [4.545, 1.298, 14.554], [2.288, 4.052, 8.06], [7.985, 3.82, 6.492], [8.599, 2.178, 9.446], [7.798, 2.859, 10.682], [4.647, 9.438, 7.531], [2.787, 10.363, 9.598], [0.233, 6.815, 6.277], [1.908, 10.267, 8.249], [6.268, 4.406, 8.735], [8.918, 1.454, 8.049], [4.84, 5.424, 6.128], [7.405, 2.58, 16.873], [10.433, 8.205, 8.526], [3.423, 5.505, 11.347], [6.428, 3.524, 10.068], [7.622, 9.087, 7.806], [9.289, 7.34, 10.632], [4.16, 0.255, 6.678], [5.475, 5.844, 8.702], [7.456, 5.26, 12.348], [4.175, 7.852, 7.284], [10.364, 5.351, 6.916], [8.543, 8.26, 6.753], [1.026, 4.237, 7.058], [3.298, 7.603, 14.257], [2.482, 7.925, 12.885], [4.233, 2.712, 5.534], [7.68, 1.521, 11.618], [5.255, 3.833, 6.149], [0.84, 4.631, 20.382], [7.259, 0.875, 24.228], [7.222, 2.64, 20.186], [7.262, 4.375, 24.237], [2.008, 0.873, 24.228], [3.446, 0.413, 19.8], [3.304, 9.616, 23.859], [0.829, 9.592, 18.592], [7.636, 6.097, 20.091], [10.03, 2.623, 22.468], [8.787, 3.471, 16.663], [6.256, 4.511, 20.556], [4.093, 6.328, 17.571], [9.701, 7.875, 24.28], [7.308, 6.122, 22.276], [10.271, 4.55, 18.624], [0.349, 2.578, 18.377], [7.304, 9.625, 22.27], [10.005, 7.966, 18.441], [3.324, 3.855, 17.445], [1.208, 6.336, 18.332], [6.164, 7.777, 20.595], [7.308, 2.632, 22.274], [0.676, 4.531, 16.604], [2.188, 6.237, 20.187], [2.056, 6.119, 22.276], [3.306, 2.619, 23.862], [7.26, 7.876, 24.229], [7.632, 9.629, 20.233], [8.64, 4.145, 19.843], [8.556, 9.622, 23.854], [4.776, 9.618, 22.468], [0.642, 0.873, 22.754], [8.557, 2.621, 23.858], [6.176, 0.783, 20.658], [8.556, 6.122, 23.861], [3.305, 6.117, 23.863], [0.641, 7.872, 22.755], [4.45, 7.869, 24.286], [5.078, 0.654, 18.84], [4.454, 4.368, 24.288], [8.709, 0.921, 20.417], [5.89, 7.87, 22.758], [0.875, 7.852, 20.633], [4.779, 6.12, 22.475], [5.098, 10.082, 15.85], [2.008, 7.869, 24.231], [0.645, 4.372, 22.758], [6.378, 6.23, 18.508], [2.042, 9.564, 20.183], [9.701, 0.87, 24.279], [10.028, 9.623, 22.462], [6.307, 9.526, 18.768], [4.449, 0.864, 24.281], [2.059, 2.629, 22.275], [3.384, 7.948, 19.893], [6.772, 8.986, 15.857], [0.882, 0.762, 20.574], [5.01, 7.847, 18.733], [5.895, 4.372, 22.762], [9.414, 8.208, 16.539], [5.068, 4.576, 18.495], [3.635, 4.957, 19.899], [4.781, 2.622, 22.474], [2.054, 9.62, 22.272], [9.704, 4.37, 24.282], [5.89, 0.87, 22.756], [8.739, 7.884, 20.143], [10.084, 0.79, 18.94], [2.012, 4.372, 24.236], [5.222, 2.661, 19.267], [10.029, 6.122, 22.472], [6.09, 4.379, 12.697], [7.602, 1.89, 18.356], [8.772, 9.734, 18.439], [3.95, 8.977, 14.802], [3.612, 2.397, 12.37], [8.335, 0.055, 13.575], [10.156, 0.852, 13.155], [0.784, 1.471, 11.675], [2.422, 5.586, 16.659], [4.255, 4.875, 13.023], [7.911, 6.214, 15.867], [2.544, 2.7, 19.912], [8.139, 5.817, 13.645], [3.597, 2.591, 15.858], [9.038, 6.137, 18.356], [8.408, 9.988, 16.322], [9.966, 2.418, 14.223], [7.166, 1.187, 15.996], [2.218, 6.963, 15.301], [9.893, 0.762, 16.724], [1.848, 1.782, 15.732], [10.59, 2.599, 16.085]]}, "run_times": ["melt and quench of 2 cells with the learned potential PET-MAD, 64 runs (166 atoms): 2,169 to 5,450 s each on 4 vCPUs (AMD EPYC, Intel Xeon).", "r²SCAN relaxation, 127 runs (166 atoms): 110 to 1,096 s each on 16 vCPUs (AMD EPYC, Intel Xeon).", "HSE06 single point, 4 runs (166 atoms): 696 to 1,161 s each on 16 vCPUs (Intel Xeon)."]}